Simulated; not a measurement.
{"formula": "Am2Zr2O7", "space_group": "Fd-3m", "property": "electric field gradients and quadrupole couplings", "method": {"name": "r²SCAN", "program": "dft", "known_error": "In our tests on 74 crystals, none a known magnet or with a U, 83 quadrupole couplings lay typically 10% from the measured ones, but small ones can be far off, and in four salts with nearly degenerate d orbitals Fe's Mössbauer splittings were mostly 1.6 to 3 times too large."}, "notes": ["The gradients are for atoms at rest. Vzz is the tensor's principal value of largest size. A coupling is the size of eQVzz/h, for the isotope's tabulated quadrupole moment Q (Stone, IAEA, INDC(NDS)-0833, 2021). A site's number counts its element's sites in the structure's order.", "Spin–orbit coupling is left out, which can move the gradients at and beside Am. In our tests it moved some heavy elements' by next to nothing, and Bi's in Bi₂Se₃ by over half.", "The gradients are those of the magnetic state, whose order, uneven filling of the orbitals or slight distortion can give a site a gradient or an asymmetry that the structure's symmetry forbids. Where it makes a site's atoms differ, the largest is given. An NQR line leaves out the hyperfine field of that order, which would split it.", "The remaining notes are on the crystal's structure and ground state.", "Nearly all the compounds of Am from which the hull is built are copies of like elements' compounds, so a missing competing phase is likelier than usual.", "A partly filled 5f shell has several states in r²SCAN, and a calculation can end in one that is up to 0.1 eV per atom above the lowest, with another gap and another ranking of the magnetic orders. In our tests against measurement, r²SCAN bound trivalent americium too weakly, by about 0.8 eV for each Am atom, and tetravalent by 0.4. So it can make americium divalent where it really isn't.", "The ground state's moments on americium are the spins alone, without the orbital moments that spin–orbit coupling brings. In trivalent americium, the usual kind, the orbital moment cancels the spin, so americium may really have no moment.", "r²SCAN puts the filled 5f levels of americium too high and the empty ones too low, so the real gap may be much wider than r²SCAN's, as it was by 1.5 to 2 eV in our tests of three dioxides.", "The ground state's two gaps alone don't show whether spin–orbit coupling has inverted the bands.", "With spin–orbit coupling a gap in r²SCAN is usually too narrow, unless the bands are inverted, so it needn't be nearer the real one than the gap without.", "r²SCAN can choose the wrong magnetic order, or give one to a crystal that really has none."], "caution": "Some of these results are doubtful; see the notes after them.", "values": {"sites": {"Am": {"Vzz_1e21_V_per_m2": null}, "Zr": {"Vzz_1e21_V_per_m2": 14.3, "asymmetry": 0.0, "isotope": "91Zr", "quadrupole_coupling_size_MHz": 60.7, "highest_NQR_line_MHz": 18.2}, "O1": {"Vzz_1e21_V_per_m2": 0.0}, "O2": {"Vzz_1e21_V_per_m2": 2.82, "asymmetry": 0.91, "Vzz_axis": "along ⟨100⟩", "isotope": "17O", "quadrupole_coupling_size_MHz": 1.74, "highest_NQR_line_MHz": 0.468}}}, "structure": {"origin_choice": 2, "cell": {"a": 10.66}, "sites": [["Am", "16c", 0, 0, 0], ["Zr", "16d", 0.5, 0.5, 0.5], ["O", "8a", 0.125, 0.125, 0.125], ["O", "48f", 0.4145, 0.125, 0.125]], "relaxed_in": "r²SCAN", "starting_structure": "a guess, made by putting other elements into another crystal's structure, with its cell estimated from like compounds, by learned potentials and a fit to DFT's volumes"}, "ground_state": {"method": "r²SCAN", "program": "dft", "energy_above_hull_meV_per_atom": 0, "magnetic_order": "ferromagnetic"}, "notes_on_the_results": {"notes": ["In 10²¹ V/m², Vzz comes out as −33.6 (asymmetry 0.00) at Am. That isn't given as a value, since the f shell may be partly filled, and this calculation can't be relied on for which of its orbitals are filled.", "By Löwdin's projections, O2's p orbital along the axis of Vzz holds 1.63 electrons, and the two across it 1.67 each on average. These counts move charge from anions to cations, so they compare only between sites with like neighbours, and to about 0.03 electron. In our tests an imbalance of under 0.2 electron followed the gradient poorly.", "Where the asymmetry is near 1, Vzz's sign and axis say little."]}, "run_times": {"this_property": ["r²SCAN single point with electric field gradients (22 atoms, 128 k-points, spin-polarised): 87 s on 4 vCPUs (Intel Xeon).", "r²SCAN single point (22 atoms, 128 k-points, spin-polarised): 89 s on 4 vCPUs (Intel Xeon).", "Together these used 12 vCPU-minutes."]}}